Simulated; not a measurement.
{"formula": "CeVSb3", "space_group": "Pbcm", "property": "band gap", "method": {"name": "HSE06, without phonons or spin–orbit coupling", "program": "dft", "known_error": "In our tests HSE06 closed several narrow gaps, of up to 0.3 eV, and an optical one of 0.75 eV. A zero can also be false where the real crystal has a lower symmetry."}, "notes": ["The run keeps the crystal's symmetry, so it could miss a gap that needs orbitals or charges to order.", "The remaining notes are on the crystal's structure and ground state.", "r²SCAN leaves the 4f electron of trivalent Ce at the Fermi level, which can make an insulator a metal. A partly filled 4f shell has several states in r²SCAN, and a calculation can end in one that is up to 0.1 eV per atom above the lowest.", "r²SCAN+rVV10 can give a metal moments that are too large, or that the real one lacks, and can choose the wrong order."], "caution": "The crystal's structure or ground state is in some doubt; see the notes after the results.", "structure": {"cell": {"a": 13.117, "b": 6.287, "c": 6.096}, "sites": [["Ce", "4d", 0.1907, 0.0012, 0.25], ["V", "4c", 0.5981, 0.25, 0], ["Sb", "4c", 0.9985, 0.25, 0], ["Sb", "4d", 0.278, 0.4894, 0.25], ["Sb", "4d", 0.4362, 0.1064, 0.25]], "relaxed_in": "r²SCAN+rVV10", "starting_structure": "a calculated one from the Open Quantum Materials Database"}, "values": {"band_gap_eV": 0.0}, "ground_state": {"method": "r²SCAN+rVV10", "program": "dft", "energy_above_hull_meV_per_atom": 0, "band_gap_eV": 0.0, "band_gap_with_spin_orbit_eV": 0.0, "magnetic_order": "ferrimagnetic", "kind_of_order_is_decided_in_this_method": false}, "notes_on_the_results": {"notes": ["Neither spin has a gap at the Fermi level in HSE06.", "The remaining notes are on the crystal's structure and ground state.", "The magnetic order is undecided, since the lowest states are too close to rank with confidence."]}, "run_times": {"this_property": ["HSE06 single point with band energies (20 atoms, 24 k-points, bands at 12 k-points, spin-polarised): 2.8 h on 32 vCPUs (AMD EPYC).", "PBEsol+U single point, 2 runs (20 atoms, 9 k-points, spin-polarised): 1.9 to 14 min each on 4 vCPUs (AMD EPYC).", "PBEsol+U search for the lowest filling of the orbitals (20 atoms, 9 k-points, spin-polarised, light settings): 2.6 min on 4 vCPUs (AMD EPYC).", "HSE06 single point with band energies, with its SCF unconverged, 2 runs (20 atoms, 24 k-points, bands at 12 k-points, spin-polarised): 4.7 to 8.4 min each on 32 vCPUs (AMD EPYC).", "Together these used 99 vCPU-hours."]}}